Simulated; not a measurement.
{"formula": "Al2O3", "crystal": "Al2O3", "space_group": "R-3c", "property": "how much a point defect lowers the lattice thermal conductivity", "of": {"defect": "Fe on Al's site", "site": "12c (0, 0, 0.1482)", "charge": -1, "unpaired_electrons": 4, "masses_amu": {"Fe": 55.8, "Al": 27.0}, "1e20_per_cm3_as_percent_of_the_atoms": 0.085}, "method": {"programs": "VASP 6.6.1, with our own scripts for the relaxations and force constants", "steps": ["The defect's spin and starting structure were taken from a separate search of ours in VASP, among several structures. By that search's energies in r²SCAN, set against HSE06's band edges, this is its stable charge for Fermi levels from 4.58 to 7.46 eV above the valence-band top, in a gap of 8.11 eV.", "The aim was to relax it in r²SCAN in supercells of 80 and 160 sites, and in HSE06 and PBEsol in 80, in a uniform background charge, and to take its force constants from moving the nearby atoms by ±0.02 Å, for its scattering of phonons. The runs have a cutoff of 420 eV and one k-point, away from Γ."], "sites_in_the_supercells": {"small": 80, "large": 160}}, "no_result": "The electrons didn't reach self-consistency in r²SCAN by any of the solvers that were tried.", "structure": {"host": {"cell_in_Å": {"r²SCAN": {"a": 4.754, "c": 12.98}, "HSE06": {"a": 4.751, "c": 12.973}, "PBEsol": {"a": 4.773, "c": 13.008}}, "sites_in_r²SCAN": [["Al", "12c", 0.0, 0.0, 0.1482], ["O", "18e", 0.3063, 0.0, 0.25]], "starting_structure": "a measured one from the Crystallography Open Database"}}, "notes": ["VASP prints its BRMIX warning once in a charged cell's first, rough run, since that starts from neutral atoms' density. That one is harmless."], "run_times": ["r²SCAN relaxation in VASP (80 atoms): 1,447 s on 16 vCPUs (AMD EPYC).", "r²SCAN force constants in VASP, 3 runs (80 atoms): 2,567 to 13,770 s each on 16 vCPUs (AMD EPYC, Intel Xeon).", "the change in the force constants, and the supercell's stability, 2 runs: 2 s each on 4 vCPUs (AMD EPYC, Intel Xeon).", "r²SCAN relaxation in VASP, 12 runs (160 atoms): 1,571 to 8,402 s each on 32 vCPUs (AMD EPYC, Intel Xeon).", "a relaxation in VASP, with no result: 4,967 s on 32 vCPUs (AMD EPYC).", "HSE06 relaxation in VASP (80 atoms): 6,627 s on 16 vCPUs (Intel Xeon).", "PBEsol relaxation in VASP (80 atoms): 693 s on 16 vCPUs (AMD EPYC).", "PBEsol force constants in VASP (80 atoms): 6,928 s on 16 vCPUs (AMD EPYC)."]}